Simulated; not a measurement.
{"formula": "CuIn2PS2", "space_group": "I-4m2", "property": "point defect", "of": {"defect": "P vacancy"}, "method": {"name": "r²SCAN supercell at one k-point, searched from several starting structures in PBEsol, corrected for its size, and set against HSE06's band edges", "program": "VASP 6.6.1, with our DFT code for the band edges and the permittivity, and pydefect 0.10.1 for the correction", "known_error": "Seven anion vacancies' levels were 0.6 eV from measured ones on average; formation energies were 0.5 eV off for Schottky and Frenkel pairs, nearly all in halides, and a like calculation of neutral oxygen vacancies was 0.8 eV off."}, "notes": ["Charges from +3 to −3 were calculated, in a supercell of 54 atoms whose images lie 12.0 Å apart. There, at one mean-value k-point, away from Γ, VASP relaxed 15 defect structures with PBEsol, and then, with r²SCAN, the best at each charge that the defect held. A relaxation stops, often at its first step in the second functional, once it is predicted to gain under 4 meV more in the first or 8 meV in the second, and that gain is counted. One that runs out of steps may have up to 50 meV left. The size correction (after Kumagai and Oba) uses a static permittivity of 11.1 to 11.8 by axis, from our DFT code's perturbation theory with r²SCAN. That functional gives this crystal a direct gap of only 0.22 eV, so the permittivity is a rough one, from a coarse k-mesh that avoids the points of high symmetry.", "The remaining notes are on the crystal's structure and ground state.", "r²SCAN puts Cu's and Ag's filled d levels too high, so such a compound's gap is typically 0.6 to 1.1 eV too narrow, and can close."], "caution": "Some of these results are doubtful; see the notes after them.", "structure": {"cell": {"a": 4.039, "c": 16.707}, "sites": [["Cu", "2a", 0, 0, 0], ["In", "4e", 0, 0, 0.3409], ["P", "2c", 0, 0.5, 0.25], ["S", "4f", 0, 0.5, 0.5699]], "relaxed_in": "r²SCAN", "starting_structure": "a calculated one, made by putting other elements into a structure from the Materials Project or the Crystallography Open Database and relaxing it with the learned potential PET-OMat"}, "values": {"host_band_gap_eV": 0.98, "stable_charges": [0, -1], "transition_levels": [{"charges": "0/-1", "above_valence_band_eV": 0.05, "below_conduction_band_eV": 0.93, "kind": "shallow acceptor"}], "formation_energy_with_fermi_level_at_valence_band_top_eV": {"0": 1.9, "-1": 1.95, "-2": 3.49}, "formation_energy_with_fermi_level_in_mid_gap_eV": 1.46, "growth_for_these_energies": {"favours_the_defect": "most", "chemical_potentials_from_elements_at_0_K_eV": {"P": -0.51}, "in_equilibrium_with": ["the phases into which the crystal would decompose, in its place", "elemental Cu", "solid InP from the Materials Project", "solid CuInS₂ from the Materials Project", "solid InS from the Materials Project"]}, "opposite_growth": {"chemical_potentials_from_elements_at_0_K_eV": {"P": -0.17}, "in_equilibrium_with": ["the phases into which the crystal would decompose, in its place", "solid InP from the Materials Project", "solid CuInS₂ from the Materials Project", "solid CuP₂ from the Materials Project", "solid CuIn₅S₈ from the Materials Project"], "adds_to_formation_energy_eV": 0.34}}, "ground_state": {"method": "r²SCAN", "program": "our DFT code", "energy_above_hull_meV_per_atom": 16, "magnetic_order": "none"}, "notes_on_the_results": {"notes": ["Aligned by the mean electrostatic potential, HSE06's valence-band top lies 0.64 eV below r²SCAN's, and its conduction-band bottom 0.10 eV above r²SCAN's, whose gap is 0.24 eV with the supercell's settings. Unless it is said below, a deep level stays put while those edges move, so its depth changes by that edge's shift.", "The level (0/−1) is shallow: no deeper state of its hole was found by a search that began in PBEsol, and a hydrogen-like model with a calculated band mass of 0.48 free-electron masses binds it by roughly 0.049 eV.", "At a charge of −1, its 4 nearest In (at first 2.53 Å away) move about 0.3 Å inwards.", "These energies put the crystal 16 meV per atom above its competing phases of other formulas, which is within the functional's error, so it is taken as level with them, which narrows the chemical potentials' range or fixes them.", "With the Fermi level at the valence-band top, the formation energy is 5.30 eV at a charge of −3. By these runs that charge is never stable, and in a larger cell the defect may not keep it."]}, "run_times": {"this_property": ["Our DFT code, r²SCAN single point (6 atoms, 64 k-points): 7 s on 4 vCPUs (AMD EPYC).", "Our DFT code, HSE06 single point with band energies, 2 runs (6 atoms, 147 k-points): 39 s (bands at 1 k-point) and 53 s (bands at 3 k-points) on 16 vCPUs (AMD EPYC).", "Our DFT code, HSE06 single point (6 atoms, 147 k-points): 48 s on 16 vCPUs (Intel Xeon).", "Our DFT code, r²SCAN single point with band energies (6 atoms, 147 k-points, bands at 4 k-points): 7 s on 4 vCPUs (AMD EPYC).", "Our DFT code, r²SCAN DFPT permittivity and Born charges with their ground state (6 atoms, 64 k-points): 2.6 min on 4 vCPUs (AMD EPYC).", "Our DFT code, r²SCAN DFPT Γ-point phonons with their ground state (6 atoms, 64 k-points): 11 min on 4 vCPUs (AMD EPYC).", "pydefect, finite-size charge corrections, 16 runs: 2 to 3 s each on 4 vCPUs (AMD EPYC), summing to 38 s.", "Its runs, timed or not, include those on the perfect crystal, and any on an element, but not those behind its hull of competing phases."]}}